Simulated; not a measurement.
{"formula": "Hf0.75Zr0.25Se3", "space_group": "P2_1/m", "property": "random alloy", "of": {"alloy": "Hf1-xZrxSe3", "x": 0.25}, "method": {"name": "r²SCAN+rVV10 on a special quasirandom cell of 80 atoms, at 0 K and without the entropy of mixing; the gap is HSE06's without spin–orbit coupling, self-consistent on one k-point, plus what a dense mesh adds in the end members, and with degenerate band edges averaged", "program": "The DFT code, and icet 4.0 for the arrangement", "known_error": "In our tests on 27 semiconductors to which it gave under 1 eV, HSE06 missed the measured gap by 0.2 eV on average; in 15 alloys, mostly of tetrahedral semiconductors, its bowing was 0.2 eV off on average."}, "notes": ["The gap with spin–orbit coupling is HSE06's, less the 0.05 eV that the coupling takes from the end members' gaps in r²SCAN+rVV10, in proportion.", "The distances are means over each shared site's 8 nearest atoms.", "The formation energy is relative to hcp Hf, ω-Zr (lower in r²SCAN+rVV10 than its usual form) and trigonal Se.", "Coordinates of k are in the reciprocal axes of the conventional cell."], "values": {"band_gap_eV": 0.98, "band_gap_with_spin_orbit_eV": 0.93, "gap_type": "indirect", "valence_top_at": "near k = (0.12, 0, 0.02)", "conduction_bottom_at": "zone-boundary point k = (0.5, 0, 0)", "least_direct_gap_eV": 1.32, "gaps_to_the_conduction_edge_at_other_points_eV": {"zone-boundary point k = (0.5, 0, −0.5)": 1.03, "zone-boundary point k = (0, 0, 0.5)": 1.33}, "bowing_at_this_x_eV": -0.05, "end_members_gaps_in_this_structure_eV": {"HfSe3": 0.94, "ZrSe3": 1.04}, "mixing_energy_meV_per_atom": 0.0, "interaction_parameter_eV_per_shared_site": 0.0, "formation_energy_eV_per_atom": -1.19, "density_g_per_cm3": 6.88, "volume_Å3_per_atom": 23.74, "volume_above_vegards_law_percent": 0.1, "mean_nearest_neighbour_distances_Å": {"Hf–Se": 2.76, "Zr–Se": 2.78}}, "structure": {"cell": {"a": 5.414, "b": 3.735, "c": 9.476, "beta": 97.63}, "sites": [[{"Hf": 0.75, "Zr": 0.25}, "2e", 0.2141, 0.25, 0.3436], ["Se", "2e", 0.0461, 0.25, 0.826], ["Se", "2e", 0.6122, 0.25, 0.8309], ["Se", "2e", 0.7372, 0.25, 0.4466]], "relaxed_in": "r²SCAN+rVV10", "starting_structure": "one between the relaxed HfSe3 and ZrSe3, both begun in the structure of HfSe3, which is a calculated one from the Materials Project"}, "ground_state": {"method": "r²SCAN+rVV10", "program": "dft", "energy_above_hull_meV_per_atom": 0}, "notes_on_the_results": {"notes": ["The structure is the supercell's average, in HfSe3's symmetry, and the atoms lie up to 0.04 Å from its sites. A learned potential took the relaxation's first steps, and DFT finished it."]}, "run_times": {"this_property": ["r²SCAN+rVV10 single point, 3 runs (8 atoms): from 8 s (48 k-points, spin-polarised) to 10 s (256 k-points) on 4 vCPUs (AMD EPYC), summing to 26 s.", "r²SCAN+rVV10 relaxation, 2 runs (8 atoms): 28 s (210 k-points, 5 steps) and 60 s (96 k-points, 7 steps) on 4 vCPUs.", "r²SCAN+rVV10 single point with band energies (8 atoms, 126 k-points, bands at 191 k-points): 6 s on 16 vCPUs (AMD EPYC).", "r²SCAN+rVV10 single point with band energies, 2 runs (8 atoms, 126 k-points): 13 s (bands at 24 k-points) and 13 s (bands at 19 k-points) on 4 vCPUs (AMD EPYC).", "r²SCAN+rVV10+SOC single point with band energies, 2 runs (8 atoms, 72 k-points): 7 s (bands at 14 k-points) and 21 s (with a search for the band edges over many further k-points) on 16 vCPUs.", "The learned potential PET-MAD, first guess at the structure, which DFT may not use (8 atoms): 12 s on 4 vCPUs (AMD EPYC).", "r²SCAN+rVV10 single point, 4 runs (8 atoms): from 12 s (48 k-points, spin-polarised) to 18 s (256 k-points) on 4 vCPUs (AMD EPYC), summing to 56 s.", "r²SCAN+rVV10 relaxation, 3 runs: from 9 s (8 atoms, 96 k-points, 8 steps) to 2.6 min (80 atoms, 2×2×2 k-mesh, 6 steps) on 16 vCPUs (AMD EPYC), summing to 3.0 min.", "r²SCAN+rVV10 single point with band energies, 2 runs: 9 s (8 atoms, 120 k-points, bands at 191 k-points) and 48 s (80 atoms, 1 k-point, bands at 4 k-points) on 16 vCPUs (AMD EPYC).", "r²SCAN+rVV10 single point with band energies, 5 runs (8 atoms): from 7 s (10 k-points, bands at 4 k-points) to 14 s (120 k-points, bands at 19 k-points) on 4 vCPUs (AMD EPYC), summing to 48 s.", "The learned potential PET-MAD, relaxations of the shaken end members, with the choice of their supercell (80 atoms): 63 s on 4 vCPUs (AMD EPYC).", "HSE06 single point with band energies, 4 runs (8 atoms, bands at 4 k-points): from 16 s (10 k-points) to 22 s (80 k-points) on 16 vCPUs (AMD EPYC), summing to 74 s.", "icet and the learned potential PET-MAD, search for a special quasirandom structure, and its relaxation to start DFT from (80 atoms): 38 s on 4 vCPUs (AMD EPYC).", "r²SCAN+rVV10+SOC single point with band energies, 2 runs (8 atoms, 10 k-points, bands at 4 k-points): 15 to 17 s each on 4 vCPUs (AMD EPYC).", "HSE06 single point with unfolded bands (80 atoms, 1 k-point, bands at 4 k-points): 38 min on 32 vCPUs (AMD EPYC).", "Together these used 22 vCPU-hours.", "Of these, the runs added for a random alloy's supercell (methods run: r²SCAN+rVV10, a learned potential, HSE06, r²SCAN+rVV10+SOC) used 22 vCPU-hours.", "A calculation may also rest on runs that weren't added for it.", "Its runs, timed or not, include those on its pure end members."]}}